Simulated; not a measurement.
{"formula": "Zn2NiSbO6", "space_group": "P2_1/m", "property": "magnetic ground state among collinear orders", "method": {"name": "r²SCAN+U (U = 2.4 eV on Ni)", "program": "dft", "known_error": "On oxides and halides with a U in our tests, it told rightly whether a magnet has a net moment or is an antiferromagnet in 158 of 184, missed measured ordered moments by 0.3 μB on average, and gave an order to 10 of 11 that really have none. Its competing phases and elements may have used any of our builds. Put on one zero, their energies agreed within 0.13 meV per atom in nine of ten, but about one magnetic run in fifty ended in another state."}, "notes": ["The moments are spins alone, and a site's is that within a sphere whose radius is about 0.4 of its atom's shortest bond.", "A label such as O2 counts that element's sites, in the structure's order.", "The values with spin–orbit coupling rest on a further run, with no atom moved and the spins started along c. All the others leave it out.", "In our tests on oxides, the gap in r²SCAN with a U missed measured ones by 0.5 eV on average, and was about as often too wide as too narrow."], "caution": "Some of these results are doubtful; see the notes after them.", "structure": {"cell": {"a": 5.186, "b": 7.522, "c": 5.219, "beta": 93.46}, "sites": [["Zn", "2e", 0.0174, 0.25, 0.5341], ["Zn", "2e", 0.5568, 0.25, 0.0203], ["Ni", "2a", 0, 0, 0], ["Sb", "2d", 0.5, 0, 0.5], ["O", "2e", 0.4152, 0.25, 0.6268], ["O", "2e", 0.9199, 0.25, 0.8941], ["O", "4f", 0.1895, 0.5698, 0.6642], ["O", "4f", 0.3204, 0.0624, 0.1674]], "relaxed_in": "r²SCAN+U (U = 2.4 eV on Ni)", "starting_structure": "a calculated one from the Alexandria database"}, "values": {"magnetic_order": "antiferromagnetic", "kind_of_order_is_decided_in_this_method": false, "net_moment_μB_per_formula_unit": 0.0, "site_moments_μB": {"Ni": [1.17, -1.17], "O2": [0.13, -0.13], "O3": [0.06, -0.06], "O4": [0.07, -0.07]}, "with_spin_orbit": {"sizes_of_spin_moments_μB": {"Ni": 1.16}}, "without_it_on_the_same_k_points": {"sizes_of_spin_moments_μB": {"Ni": 1.17}}, "list_of_orders": [{"order": "the ground state's order (spins opposed in none of the Ni–Ni pairs at 3.76 Å, all at 5.19 Å and all at 5.22 Å)", "energy_meV_per_magnetic_atom": -1.1}, {"order": "spins opposed in none of the Ni–Ni pairs at 3.76 Å, all at 5.19 Å and none at 5.22 Å", "energy_meV_per_magnetic_atom": -1.0}, {"order": "parallel spins", "energy_meV_per_magnetic_atom": 0}, {"order": "spins opposed in none of the Ni–Ni pairs at 3.76 Å, none at 5.19 Å and all at 5.22 Å", "energy_meV_per_magnetic_atom": 0.7}, {"order": "spins opposed in all of the Ni–Ni pairs at 3.76 Å, all at 5.19 Å and all at 5.22 Å", "energy_meV_per_magnetic_atom": 13.8}]}, "ground_state": {"method": "r²SCAN+U", "program": "dft", "energy_above_hull_meV_per_atom": 134}, "notes_on_the_results": {"notes": ["By their coarse meshes of k-points, the list's energies can be several meV off.", "The magnetic order is undecided, since the lowest states are too close to rank with confidence. One of them has a net moment of 1.0 μB per formula unit, and the values are for another. Spins are parallel out to 3.76 Å, and opposed in all of the Ni–Ni pairs at 5.19 Å and in all at 5.22 Å. The spins form alternating (1 0 −1) layers, 3.8 Å apart. The pairs that O bridges at over 140° are Ni–O–Ni at 3.76 Å (141°), all parallel.", "This is the lowest state found from 13 collinear starts. The list's distances and energies, per Ni, are from rougher runs with fewer k-points, on the structure relaxed from parallel spins. With the full k-points, and relaxed only where that promised a gain, this state lies 1.2 meV per Ni below parallel spins. Relaxing this order promised next to no gain, so its structure is the one to which the parallel start relaxed. The list leaves out further states, from +5.4 up.", "The electrons with a U may settle in several states, and this is the lowest that a search found in this cell.", "The ground state's band edges weren't searched for again with spin–orbit coupling, so its gap with that may be too wide."]}}